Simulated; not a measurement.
{"formula": "NdRuAsO", "space_group": "P4/nmm", "property": "optical response and colour of a metal", "method": {"name": "r²SCAN", "program": "our DFT code", "known_error": "In our tests on 21 metals, its reflectance near 633 nm missed the measured one by 4 percentage points in the median, but by 19 to 28 in copper, TiN and AuAl₂, and in an earlier test by 38 in VN."}, "notes": ["The spectrum is that of independent particles, without local fields or spin–orbit coupling. The free electrons' damping isn't calculated, but taken as 0.1 eV. The transitions between bands are smeared by 0.1 eV, and their lifetimes, which would smooth peaks and dips, are left out.", "A reflectance is a flat surface's at normal incidence, and the colour is that of its mirror reflection in daylight. They and ε are means over polarisations. The film is free-standing and has that mean ε, and the sunlight is AM1.5G. The sphere is far smaller than the wavelength, and a value for a range is a mean over photon energy.", "The 4f electrons of Nd are held in the core, so every transition from or to them is missing.", "The lowest plasmon is taken as the first energy at which ε₁ rises through zero with an ε₂ under 2, or under 5 if that zero is sharp. The strongest peak of energy loss can lie far higher. Over 8 eV ε₁ often grazes zero, so the plasmon can be many eV wide, and another zero could have counted. Its energy hasn't been tested against measurement.", "The remaining notes are on the crystal's structure and ground state.", "Nd is calculated as trivalent, with its 4f electrons held in the core, so their moment and levels are left out. Its PAW file is pslibrary's, regenerated with an added f projector that was set by agreement with VASP."], "structure": {"origin_choice": 2, "cell": {"a": 4.089, "c": 8.388}, "sites": [["Nd", "2c", 0.25, 0.25, 0.3624], ["Ru", "2a", 0.75, 0.25, 0], ["As", "2c", 0.25, 0.25, 0.8455], ["O", "2b", 0.75, 0.25, 0.5]], "relaxed_in": "r²SCAN", "starting_structure": "a calculated one from the Materials Project"}, "values": {"unscreened_plasma_energy_of_free_electrons_eV": 2.68, "least_unscreened_plasma_energy_over_polarisations_eV": 0.34, "polarisation_of_plasmon_and_onset": "across c", "lowest_plasmon_eV": 16.15, "interband_onset_eV": null, "reflectance_percent": {"450 nm": 37, "550 nm": 45, "633 nm": 45, "650 nm": 44}, "permittivity_at_633_nm": {"ε1": 15, "ε2": 15}, "interband_ε2": {"0.5 eV": 2.0, "0.75 eV": 4.5, "1 eV": 4.4, "1.25 eV": 4.6, "1.5 eV": 4.1, "2 eV": 16, "3 eV": 10, "5 eV": 5.6}, "colour_CIELAB": {"L*": 73, "a*": -2, "b*": 7, "C*": 7}, "sunlight_absorbed_by_an_opaque_piece_percent": 61, "daylight_through_a_10_nm_film_percent": 27, "width_of_hyperbolic_range_eV": 0.3, "absorption_of_a_small_sphere_in_water_um2_per_um3": {"400 to 700 nm": 13, "700 to 1350 nm": 3.3}, "mean_interband_ε2_from_800_to_2500_nm": 4.2}, "ground_state": {"method": "r²SCAN", "program": "our DFT code", "energy_above_hull_meV_per_atom": 0, "magnetic_order_without_4f_moments": "none"}, "notes_on_the_results": {"notes": ["The free electrons' plasma energy is 2.68 eV (3.3 across c and 0.3 along c). The plasmon is given for light polarised across c, where the crystal conducts best. That polarisation's ε₁ first rises through zero at 0.80 eV, but with an ε₂ of 8.9 that is too damped to count as a plasmon. The lowest zero that is sharp, or has little loss, is the plasmon at 16.15 eV.", "Up to 8 eV, the mean ε₂ of the transitions between bands has local peaks of 18 at 2.2 eV and 8.4 at 5.6 eV. For light polarised across c, the ε₂ of the transitions between bands is already over 1 at 0.3 eV, the lowest energy that is looked at, so no onset is given. A clear window, in which it stays under 1 just above the plasmon, is looked for only where the plasmon lies under 5 eV.", "At 633 nm, depending on the polarisation, it reflects 47% across c and 40% along c, a contrast of 6 points by the unrounded values.", "Between 0.5 and 5 eV, a small sphere of it in water absorbs with its most prominent peak at 3.73 eV, where its cross-section for each volume is 42 μm² per μm³ and ε is −0.91 + 5.6i for the polarisation that absorbs most. The sphere's plasmon needs ε₁ near −3.5 and a small ε₂.", "From 0.3 eV, the lowest energy that is looked at, to 0.60 eV the crystal is hyperbolic: ε₁ is negative for one polarisation and positive for another, and in both larger in size than ε₂. The loss matters least at 0.44 eV, where ε is −38 + 14i across c and 9.5 + 0.30i along c. Its upper end is set by the negative ε₁, and just beyond it ε is −9.7 + 10i across c."]}, "run_times": {"this_property": ["Our DFT code, r²SCAN single point with independent-particle optics (8 atoms, 432 k-points, 62 empty bands): 7.5 min on 4 vCPUs (AMD EPYC)."]}}